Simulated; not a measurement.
{"formula": "BaNi2As2", "space_group": "I4/mmm", "property": "optical response and colour of a metal", "method": {"name": "r²SCAN", "program": "dft", "known_error": "In our tests on 21 metals, its reflectance near 633 nm missed the measured one by 4 percentage points in the median, but by 19 to 28 in copper, TiN and AuAl₂, and in an earlier test by 38 in VN."}, "notes": ["The spectrum is that of independent particles, without local fields or spin–orbit coupling. The free electrons' damping isn't calculated, but taken as 0.1 eV. The transitions between bands are smeared by 0.1 eV, and their lifetimes, which would smooth peaks and dips, are left out.", "A reflectance is a flat surface's at normal incidence, and the colour is that of its mirror reflection in daylight. They and ε are means over polarisations. The film is free-standing and has that mean ε, and the sunlight is AM1.5G. The sphere is far smaller than the wavelength, and a value for a range is a mean over photon energy. The dip is the lowest clear local minimum from 390 to 750 nm, and its place is only rough.", "The lowest plasmon is taken as the first energy at which ε₁ rises through zero with an ε₂ under 2, or under 5 if that zero is sharp. The strongest peak of energy loss can lie far higher. Over 8 eV ε₁ often grazes zero, so the plasmon can be many eV wide, and another zero could have counted. Its energy hasn't been tested against measurement."], "structure": {"cell": {"a": 4.098, "c": 11.968}, "sites": [["Ba", "2a", 0, 0, 0], ["Ni", "4d", 0, 0.5, 0.25], ["As", "4e", 0, 0, 0.3438]], "relaxed_in": "r²SCAN", "starting_structure": "a calculated one from the Materials Project"}, "values": {"unscreened_plasma_energy_of_free_electrons_eV": 4.54, "least_unscreened_plasma_energy_over_polarisations_eV": 2.68, "polarisation_of_plasmon_and_onset": "across c", "lowest_plasmon_eV": 12.85, "interband_onset_eV": null, "reflectance_percent": {"450 nm": 29, "550 nm": 33, "633 nm": 40, "650 nm": 42}, "permittivity_at_633_nm": {"ε1": 0.59, "ε2": 8.5}, "dip_in_reflectance": {"wavelength_nm": 400, "reflectance_percent": 27}, "interband_ε2": {"0.5 eV": 40, "0.75 eV": 22, "1 eV": 12, "1.25 eV": 8.3, "1.5 eV": 8.7, "2 eV": 8.3, "3 eV": 4.6, "5 eV": 7.4}, "colour_CIELAB": {"L*": 65, "a*": 2, "b*": 7, "C*": 7}, "sunlight_absorbed_by_an_opaque_piece_percent": 49, "daylight_through_a_10_nm_film_percent": 48, "width_of_hyperbolic_range_eV": 0.0, "absorption_of_a_small_sphere_in_water_um2_per_um3": {"400 to 700 nm": 24, "700 to 1350 nm": 13}, "mean_interband_ε2_from_800_to_2500_nm": 16}, "measured": ["The measured plasma energy is about 4.33 eV, in the basal plane, from the sum rule up to 7,500 cm⁻¹, at 300 K, by optical reflectance, on a single crystal (Chen et al., arXiv:0905.0841, 2009).", "Measured: plasma energy 4.67 eV (single crystal, in the basal plane, 300 K, reflectance)."], "ground_state": {"method": "r²SCAN", "program": "dft", "energy_above_hull_meV_per_atom": 0, "magnetic_order": "none"}, "notes_on_the_results": {"notes": ["The free electrons' plasma energy is 4.54 eV (5.2 across c and 2.7 along c). The plasmon is given for light polarised across c, where the crystal conducts best. That polarisation's ε₁ first rises through zero at 1.68 eV, but with an ε₂ of 7.2 that is too damped to count as a plasmon. The lowest zero that is sharp, or has little loss, is the plasmon at 12.85 eV.", "Up to 8 eV, the mean ε₂ of the transitions between bands has local peaks of 8.2 at 2.0 eV, 8.3 at 4.3 eV and 7.4 at 7.6 eV. For light polarised across c, the ε₂ of the transitions between bands is already over 1 at 0.3 eV, the lowest energy that is looked at, so no onset is given. A clear window, in which it stays under 1 just above the plasmon, is looked for only where the plasmon lies under 5 eV.", "At 633 nm, by axis, ε is 1.5 + 11i across c and −1.2 + 2.7i along c. Depending on the polarisation, it reflects 42% across c and 35% along c, a contrast of 7 points.", "Between 0.5 and 5 eV, a small sphere of it in water absorbs with its most prominent peak at 1.83 eV, where its cross-section for each volume is 32 μm² per μm³ and ε is −3.2 + 2.9i for the polarisation that absorbs most. By 5 eV that cross-section has risen further, to 56. The sphere's plasmon needs ε₁ near −3.5 and a small ε₂.", "From 6.23 eV to 6.91 eV, ε₁ is negative for one polarisation and positive for another, and that is the widest of several such stretches. But to count as hyperbolic it has to be larger in size than ε₂ in both, and no such range is 0.05 eV wide. Within that stretch it comes nearest at 6.68 eV, where ε is 3.1 + 5.1i across c and −0.73 + 4.9i along c."]}, "run_times": {"this_property": ["r²SCAN single point with independent-particle optics (5 atoms, 576 k-points, 45 empty bands): 5.1 min on 4 vCPUs (Intel Xeon)."]}}